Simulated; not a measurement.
{"formula": "MoAl5", "space_group": "P6_322", "property": "vacancy", "of": {"defect": "Mo vacancy", "charge": 0}, "method": {"name": "r²SCAN supercell, relaxed in a fixed cell", "program": "dft", "known_error": "In 25 pure metals the vacancy's energy was 0.3 eV from the measured one on average and up to 1.1 eV off; no alloy or metallic compound was checked, and of magnetic compounds only two oxides, whose O vacancies were 0.3 and 0.9 eV too high."}, "notes": ["It is in a supercell of 48 atoms that repeats every 9.7 Å.", "In the compound the chemical potential of Mo is at most its element's, and wherever it is lower, the vacancy costs less by as much."], "values": {"formation_energy_with_its_atom_put_in_its_element_eV": 3.36, "the_same_with_no_atom_moved_eV": 3.54, "element_as": "bcc Mo (space group Im-3m)", "change_of_net_moment_muB": 0.0}, "structure": {"cell": {"a": 4.873, "c": 8.83}, "sites": [["Mo", "2c", "1/3", "2/3", 0.25], ["Al", "2b", 0, 0, 0.25], ["Al", "2d", "1/3", "2/3", 0.75], ["Al", "6g", 0.6629, 0, 0]], "relaxed_in": "r²SCAN", "starting_structure": "a measured one from the Crystallography Open Database"}, "ground_state": {"method": "r²SCAN", "program": "dft", "energy_above_hull_meV_per_atom": 0, "magnetic_order": "none"}, "notes_on_the_results": {"notes": ["Relaxing moves the nearest atoms: 12 Al by 0.01 Å outwards on average.", "A learned potential (PET-OMat) gave DFT its first guess, and found no other low minimum by pushing the atoms around this vacancy."]}, "run_times": {"this_property": ["The learned potential PET-OMat, relaxations of a supercell with a vacancy (47 atoms, 1 defect position): 33 s on 16 vCPUs (AMD EPYC).", "r²SCAN relaxation in a fixed cell, 2 runs (3×3×3 k-mesh): 51 s (47 atoms, 6 steps) and 64 s (48 atoms, 4 steps) on 16 vCPUs (AMD EPYC).", "r²SCAN single point, 4 runs (47 atoms): from 18 s (3×3×3 k-mesh) to 1.7 min (192 k-points) on 16 vCPUs, summing to 3.8 min.", "r²SCAN single point, 2 runs (12 atoms): 4 s (108 k-points) and 21 s (768 k-points) on 4 vCPUs (AMD EPYC).", "Together these used 1.7 vCPU-hours.", "Its runs, timed or not, include those on the perfect crystal, but not any shared ones behind its element's energy."]}}